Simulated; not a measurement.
{"material": "amorphous Si₆₃Zn₃₇ oxide", "nominal_atomic_percent": {"O": 61.98, "Si": 23.95, "Zn": 14.07}, "how_its_cells_were_made": "The learned potential PET-MAD-S 1.6 cooled 6 melts of about 100 atoms (starting temperature 3700 to 4100 K) at 82 to 90 K/ps, with its pressure corrected to DFT's, to 45% of their starting temperature, and then to 300 K in a few ps. VASP, in r²SCAN+rVV10 without spin, then relaxed each glass's atoms and volume at 0 K. Springs kept the hot anions from pairing. So fast a quench leaves more disorder than a real glass has, and the composition may really crystallise or unmix.", "cell": "Number 6 of 6. One cell's values scatter about the glass's.", "atoms_in_the_cell": {"O": 62, "Si": 24, "Zn": 14}, "structure": {"method": "A learned potential's quench, last relaxed in r²SCAN+rVV10 by our DFT code.", "cubic_cell_side_angstrom": 11.048, "positions_angstrom": {"O": [[9.63, 10.36, 9.79], [0.11, 8.38, 5.62], [3.15, 3.21, 4.29], [6.16, 10.91, 2.39], [9.29, 2.18, 8.09], [5.76, 3.66, 3.94], [5.13, 1.53, 5.02], [10.03, 1.45, 5.6], [6.97, 2.55, 0.92], [8.22, 2.19, 3.82], [0.27, 6.94, 10.13], [4.24, 8.05, 7.72], [6.04, 1.62, 9.61], [3.54, 10.49, 3.02], [1.52, 9.92, 7.14], [1.67, 7.19, 7.38], [9.69, 5.45, 8.73], [6.78, 6.32, 8.34], [3.23, 10.31, 9.03], [1.7, 2.73, 0.48], [4.22, 0.33, 0.54], [8.07, 8.55, 8.6], [2.54, 5.03, 10.54], [10.62, 1.17, 3.09], [6.88, 8.09, 0.75], [8.94, 6.27, 0.14], [4.65, 3.51, 10.95], [7.65, 7.96, 3.37], [3.23, 4.64, 6.44], [4.16, 5.64, 4.13], [6.73, 5.95, 4.84], [0.5, 3.69, 6.43], [3.89, 9.2, 5.31], [0.88, 0.54, 9.14], [0.11, 9.72, 2.4], [1.37, 7.63, 1.33], [6.46, 3.83, 7.13], [6.2, 5.68, 2.27], [9.3, 10.6, 7.24], [0.93, 9.47, 10.6], [10.92, 0.57, 0.6], [10.31, 5.77, 5.48], [10.56, 8.51, 8.1], [4.53, 4.98, 8.75], [2.04, 8.42, 3.68], [5.32, 10.35, 7.25], [10.61, 7.37, 3.38], [10.93, 4.51, 10.89], [2.75, 1.26, 7.37], [1.53, 5.19, 4.43], [10.47, 3.58, 4.04], [4.65, 8.13, 2.98], [7.5, 1.28, 6.54], [1.22, 3.47, 8.94], [6.83, 4.03, 9.68], [4.39, 1.83, 2.49], [6.26, 8.28, 5.83], [5.24, 9.07, 9.92], [8.71, 7.55, 5.67], [4.91, 6.27, 10.92], [2.79, 7.86, 10.0], [8.76, 10.79, 1.93]], "Si": [[3.84, 8.78, 9.18], [4.55, 2.53, 3.93], [10.35, 0.01, 2.01], [9.82, 2.1, 4.12], [3.56, 9.0, 3.72], [4.63, 0.21, 2.12], [9.09, 1.1, 6.86], [6.19, 2.89, 10.67], [0.06, 10.79, 10.3], [10.21, 7.29, 4.96], [2.05, 0.01, 8.15], [1.33, 7.93, 10.78], [9.33, 9.52, 8.43], [3.02, 4.74, 4.84], [0.77, 8.28, 2.7], [0.79, 8.46, 7.08], [4.98, 8.99, 6.5], [4.14, 5.02, 10.39], [7.27, 7.5, 4.85], [6.18, 4.84, 8.36], [10.15, 5.81, 10.29], [5.73, 5.31, 3.74], [0.2, 4.51, 5.1], [1.33, 3.88, 10.5]], "Zn": [[3.34, 2.05, 0.63], [6.94, 2.62, 5.3], [3.22, 6.21, 7.58], [6.8, 7.77, 9.91], [8.62, 6.8, 7.8], [5.28, 10.97, 9.95], [4.4, 0.73, 6.51], [5.16, 7.29, 1.42], [2.17, 3.16, 7.31], [10.47, 3.73, 8.11], [7.82, 6.58, 1.6], [7.56, 1.31, 2.18], [7.26, 2.32, 8.21], [7.38, 9.4, 2.07]]}}, "density": {"method": "The volume that VASP's r²SCAN+rVV10 gave after the learned potential's quench.", "known_error": "It was 4% from the measured density (root mean square) in 45 oxide glasses and dense films.", "g_per_cm3": 3.18}, "thermal_conductivity": {"method": "Calculated by the harmonic theory of Allen and Feldman, in r²SCAN+rVV10 without spin, by our plane-wave PAW DFT code. That relaxed the cell's atoms again at its volume, to 0.003 eV/Å, and found its force constants by perturbation theory, at 500 eV and Γ. They were interpolated to 4×4×4 wavevectors, with the long-ranged forces of the Born charges. A mode's diffusivity sums its couplings to the others by the heat flux, and we gave that sum's delta function a Gaussian's standard deviation of 1.4 meV, which is four spacings of the lower half of the modes. The modes have Bose–Einstein statistics, and the structure is frozen at every temperature. Anharmonicity, the long free paths of sound waves, any electrons' heat and a film's interfaces are left out.", "known_error": "It usually reads low, and it failed its check on films. For about 55 bulk oxide glasses at room temperature, it gave a median 0.8 of the measured value, and 0.65 to 1.1 for eight in ten. About a quarter of those were measured as diffusivities, which we multiplied by our own heat capacities. For 19 oxide and nitride films the median was 0.8 too, but that range was 0.5 to 1.6, and it predicted the changes between one laboratory's films no better than assuming none. In–Zn and In–Ga–Zn oxides read 0.45 to 0.75, and no oxide of Hf or Zr could be checked. Other temperatures are nearly unchecked, and the cold values can be much lower still, as Si₃N₄'s was at 100 K.", "at_300_k_w_per_m_k": 0.729, "along_x_y_and_z_at_300_k_w_per_m_k": [0.73, 0.763, 0.694], "by_temperature_w_per_m_k": {"100 K": 0.406, "150 K": 0.534, "200 K": 0.621, "250 K": 0.683, "300 K": 0.729, "400 K": 0.794, "500 K": 0.835, "600 K": 0.862}}, "dielectric_response": {"method": "Perturbation theory in r²SCAN+rVV10 by our DFT code, on a shifted 2×2×2 mesh, with the ions' part from the harmonic modes at Γ. One soft mode can dominate that part in a cell.", "known_error": "These weren't themselves checked against measurements. In 356 oxide cells both constants were a median 2% above those of a method in VASP, whose static constant erred by about 25% against measured oxides. That one was 1.6 to 1.8 times too high for five of nine films with much La or Zr, and only 0.4 to 0.6 of the four highest measured constants, those of Nb₂O₅, SrTa₂O₆, LaLuO₃ and a bismuth borate.", "electronic_dielectric_constant": 2.57, "static_dielectric_constant": 6.35, "mean_born_charges_e": {"O": -1.69, "Si": 3.19, "Zn": 2.03}}, "run_times": ["r²SCAN+rVV10 relaxation, perturbation theory with a field and Allen–Feldman sums in our DFT code (100 atoms): 495 s on 16 vCPUs (AMD EPYC)."]}